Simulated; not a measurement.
{"formula": "Na2ScPuS4", "space_group": "P2/m", "property": "orbital make-up of the electronic states", "method": {"name": "r²SCAN, with Löwdin's projections of the states", "program": "our DFT code", "known_error": "In our tests on 61 crystals, our DFT code and VASP agreed within 0.05 eV on a centre and 1 point on a share nine times in ten, but another choice of orbitals often changes a share by 10 to 60% of itself, and typically moves a centre by 0.1 eV, or by 0.3 for an early metal's d and 0.7 for a metal's p."}, "notes": ["Our DFT code projects the states on free atoms' orbitals, made orthogonal by Löwdin's method, and our own script averages over energy, so counts and shares are approximate.", "A shell's centre is the mean energy of the middle 80% of its filled states, over all its element's atoms, and its marks are the means around their 10% and 90% points. Its count includes its share of the bonds, so a formally empty shell has one too.", "In reality the 5f states of Pu are much changed by spin–orbit coupling and by correlation, which are left out, so their figures are only a rough guide.", "The shares of the highest filled and the lowest empty state are means over any states that are degenerate with them. Those within 0.3 eV can differ, since a flatter band nearby can outweigh that state.", "The rest of the states lies in shells that aren't named, such as most elements' outer s, or in no orbital, as between the atoms. Most metals' empty p shells aren't projected on, so their neighbours' counts and shares take in part of that weight.", "The d shells of Sc and Pu are wide enough to take in part of the neighbours' states, so their weight in the filled states can be too high.", "The remaining notes are on the crystal's structure and ground state.", "A partly filled 5f shell has several states in r²SCAN, and a calculation can end in one that is up to 0.1 eV per atom above the lowest, with another gap and another ranking of the magnetic orders.", "r²SCAN puts the filled 5f levels of plutonium too high and the empty ones too low, so the real gap may be much wider than r²SCAN's.", "With spin–orbit coupling a gap in r²SCAN is usually too narrow, so it needn't be nearer the real one than the gap without.", "r²SCAN can choose the wrong magnetic order, or give one to a crystal that really has none."], "caution": "The crystal's structure or ground state is in some doubt; see the notes after the results.", "structure": {"cell": {"a": 6.84, "b": 3.914, "c": 6.952, "beta": 108.86}, "sites": [["Na", "1a", 0, 0, 0], ["Na", "1e", 0.5, 0.5, 0], ["Sc", "1f", 0, 0.5, 0.5], ["Pu", "1g", 0.5, 0, 0.5], ["S", "2m", 0.2253, 0, 0.7199], ["S", "2n", 0.2395, 0.5, 0.2727]], "relaxed_in": "r²SCAN", "starting_structure": "a calculated one from the Alexandria database"}, "values": {"filled_shells": {"Sc 3d": {"electrons_per_atom": 1.5, "centre_eV": null, "lower_mark_eV": null, "upper_mark_eV": -2.2}, "Pu 6d": {"electrons_per_atom": 2.1, "centre_eV": null, "lower_mark_eV": null, "upper_mark_eV": -2.6}, "Pu 5f": {"electrons_per_atom": 5.3, "centre_eV": -0.67, "lower_mark_eV": -2.3, "upper_mark_eV": -0.1}, "S 3p": {"electrons_per_atom": 4.8, "centre_eV": -3.07, "lower_mark_eV": -4.3, "upper_mark_eV": -2.0}}, "shares_within_0.3_eV_of_the_valence_band_top_percent": {"Pu 5f": 93, "S 3p": 5, "Sc 3d": 1, "the rest": 1}, "shares_within_0.3_eV_of_the_conduction_band_bottom_percent": {"Pu 5f": 80, "Sc 3d": 7, "S 3p": 7, "Pu 6d": 3, "the rest": 3}, "shares_of_the_highest_filled_state_percent": {"Pu 5f": 87, "S 3p": 12, "the rest": 1}, "shares_of_the_lowest_empty_state_percent": {"Pu 5f": 84, "Sc 3d": 7, "Pu 6d": 4, "S 3p": 2, "the rest": 2}}, "ground_state": {"method": "r²SCAN", "program": "our DFT code", "energy_above_hull_meV_per_atom": 22, "magnetic_order": "antiferromagnetic"}, "notes_on_the_results": {"notes": ["Part of Sc 3d lies far down, among the s bands, which pull its lower mark down to −9.1 eV, and can pull its centre too, which comes out at −3.46 eV, so neither is given as a value.", "Part of Pu 6d lies far down, among the s bands, which pull its lower mark down to −12.9 eV, and can pull its centre too, which comes out at −5.43 eV, so neither is given as a value.", "Energies are from the valence-band top, and states are counted down to −12 eV, or −17 for Sc 3d, Pu 6d and S 3p. A shell may have gaps between its marks, so its centre is a mean and needn't be a level. Weight in a distant band can pull a mark far out, and the centre too.", "The remaining notes are on the crystal's structure and ground state.", "The ground state's moments on plutonium are the spins alone, without the orbital moments that spin–orbit coupling brings. The real moments on plutonium, and their order, may be quite different, or they may vanish."]}, "run_times": {"this_property": ["Our DFT code, r²SCAN single point with density of states (16 atoms, 5×5×5 k-mesh, 9×9×9 k-mesh for the density of states, spin-polarised): 2.4 min on 16 vCPUs (Intel Xeon)."]}}